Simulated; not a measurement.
{"material": "amorphous BaO on InGaAs₂", "family": "amorphous insulators on silicon, germanium and other cubic channels", "design": {"channel": "InGaAs2", "host": "Ba", "guest": null, "share": 0.3, "nitrogen": 0}, "what": "one periodic stack of amorphous BaO and InGaAs₂(001), with two interfaces", "formula": "Ba61Ga24In24As40O73", "method": "A stack is periodic, with two abrupt interfaces on InGaAs₂(001), and has no native oxide, interlayer, hydrogen or fixed charge. Both of the channel's faces end in Ga and In. The insulator has just enough extra anions to take the electrons of the faces' cut bonds. The channel is an unstrained, ordered cell of eight atoms, and not a random alloy. The insulator was melted and quenched between the faces by the learned potential PET-MAD, with every mass set to 25 u, under restraints that keep the channel whole, its back bonds free of anions, the anions apart and the film unpolarised. Then r²SCAN relaxed it for up to about eight steps at one k-point, with the channel's inner planes held, and lined up the two sides by the potentials at their atoms. The insulator's edges are medians over 6 cells of the glass alone, which PET-MAD quenched and r²SCAN relaxed. They are from PBE0 with 1/ε∞ of exact exchange, in one snapshot of PET-MAD's zero-point and 300 K vibrations. The channel's edges are HSE06's at r²SCAN's lattice, with the valence edge raised as spin–orbit coupling raises r²SCAN's. The code is our DFT code, but for the channel's lattice and spin–orbit shift and the glass's ε∞, which are VASP's.", "check_against_measurements": {"summary": "This method failed its check, against internal photoemission from one group on 12 channels and photoemission from seven groups on silicon. Between channels, a change in the insulator's conduction edge over the channel's valence edge was 0.68 eV off (root mean square), where 0.5 was allowed and predicting no change gives 0.70. A change of insulator was 0.69 eV off for electrons, against 0.64, and 0.87 for holes, against 0.92. Without silica, both were about twice as far off as predicting no change. Against internal photoemission, the conduction edges of insulators other than silica lay 0.5 eV too low on silicon, on average, and 0.5 eV too high on germanium. Barriers for holes were 0.7 eV too high on average, and Al₂O₃'s and HfO₂'s on silicon 0.9 to 2.3 eV too high. Nine of the alloy channels weren't compared, SiGe among them. The channel's gap, which the barrier for electrons subtracts, is unchecked, as are the density, the permittivity and the bonds.", "properties": {}}, "caveats": ["The potential feels no long-range field, and it sets where the ions near the interface end up, and so the interface's dipole. Melting eight pairs again in r²SCAN moved their mean barriers by up to 0.7 eV, and the standard errors leave that out.", "A stack has a gap if r²SCAN gives it over 0.3 eV at its one k-point. The others are averaged in, and the mean is unsound if they are the majority.", "By our own rule, a cell is partly crystallised if its cations' strongest Bragg peak is over half a perfect crystal's. Glassy ones have 0.15 to 0.4 of it, and some lie between.", "The hybrid's gaps of these glasses can miss those of real films by about 2 eV either way. Silica's is 9.9 eV against a measured 8.9 (Afanas'ev and Stesmans, 2000)."], "this_stack": {"electron_barrier_ev": 2.073, "hole_barrier_ev": 1.103, "r2scan_gap_at_one_k_point_ev": 1.204}, "mean_of_all_stacks": {"electron_barrier_ev": 1.873, "hole_barrier_ev": 1.303, "percent_with_a_gap": 100.0}, "partly_crystallised": false, "strongest_bragg_peak_of_the_cations": 0.213, "mean_atom_of_the_channel_faces": {"bonds_to_insulator_anions": 1.938, "bonds_to_insulator_cations": 0.0, "bonds_along_the_face": 0.0, "share_with_under_four_bonds": 0.062}, "largest_force_left_ev_angstrom": 0.173, "quench_ps": 13.8, "structure_from_learned_potential": {"lattice_angstrom": [[11.782, 0.0, 0.0], [0.0, 11.782, 0.0], [0.0, 0.0, 42.319]], "sites_fractional": [["Ga", 0.9798, 0.986, 0.3498], ["In", 0.2581, 0.2678, 0.3503], ["Ga", 0.9911, 0.4775, 0.3518], ["In", 0.2666, 0.7671, 0.345], ["Ga", 0.4879, 0.9862, 0.3451], ["In", 0.7655, 0.2559, 0.3509], ["Ga", 0.4773, 0.4917, 0.3462], ["In", 0.7602, 0.7675, 0.3461], ["As", 0.1113, 0.3708, 0.3144], ["As", 0.3812, 0.1295, 0.3144], ["As", 0.1093, 0.8753, 0.3141], ["As", 0.3842, 0.6272, 0.3112], ["As", 0.6149, 0.3707, 0.3161], ["As", 0.8869, 0.1262, 0.3144], ["As", 0.6143, 0.8736, 0.3114], ["As", 0.8911, 0.6231, 0.3163], ["Ga", 0.9995, 0.2491, 0.2782], ["In", 0.248, 0.0009, 0.279], ["Ga", 0.0001, 0.7484, 0.2785], ["In", 0.2466, 0.4978, 0.2785], ["Ga", 0.5001, 0.25, 0.2787], ["In", 0.7516, 0.0024, 0.2784], ["Ga", 0.5007, 0.75, 0.2769], ["In", 0.7507, 0.5004, 0.2801], ["As", 0.1151, 0.125, 0.2436], ["As", 0.385, 0.375, 0.2436], ["As", 0.1151, 0.625, 0.2436], ["As", 0.385, 0.875, 0.2436], ["As", 0.6151, 0.125, 0.2436], ["As", 0.885, 0.375, 0.2436], ["As", 0.6151, 0.625, 0.2436], ["As", 0.885, 0.875, 0.2436], ["Ga", 0.0, 0.0, 0.2088], ["In", 0.25, 0.25, 0.2088], ["Ga", 0.0, 0.5, 0.2088], ["In", 0.25, 0.75, 0.2088], ["Ga", 0.5, 0.0, 0.2088], ["In", 0.75, 0.25, 0.2088], ["Ga", 0.5, 0.5, 0.2088], ["In", 0.75, 0.75, 0.2088], ["As", 0.1151, 0.375, 0.174], ["As", 0.385, 0.125, 0.174], ["As", 0.1151, 0.875, 0.174], ["As", 0.385, 0.625, 0.174], ["As", 0.6151, 0.375, 0.174], ["As", 0.885, 0.125, 0.174], ["As", 0.6151, 0.875, 0.174], ["As", 0.885, 0.625, 0.174], ["Ga", 0.0, 0.25, 0.1392], ["In", 0.25, 0.0, 0.1392], ["Ga", 0.0, 0.75, 0.1392], ["In", 0.25, 0.5, 0.1392], ["Ga", 0.5, 0.25, 0.1392], ["In", 0.75, 0.0, 0.1392], ["Ga", 0.5, 0.75, 0.1392], ["In", 0.75, 0.5, 0.1392], ["As", 0.1151, 0.125, 0.1044], ["As", 0.385, 0.375, 0.1044], ["As", 0.1151, 0.625, 0.1044], ["As", 0.385, 0.875, 0.1044], ["As", 0.6151, 0.125, 0.1044], ["As", 0.885, 0.375, 0.1044], ["As", 0.6151, 0.625, 0.1044], ["As", 0.885, 0.875, 0.1044], ["Ga", 0.9994, 0.9995, 0.0698], ["In", 0.2464, 0.2552, 0.0689], ["Ga", 0.0006, 0.4995, 0.0693], ["In", 0.2472, 0.756, 0.07], ["Ga", 0.5034, 0.9985, 0.0697], ["In", 0.7565, 0.2414, 0.0687], ["Ga", 0.4967, 0.5011, 0.0704], ["In", 0.7493, 0.7506, 0.0683], ["As", 0.1206, 0.3896, 0.0322], ["As", 0.3691, 0.1092, 0.0353], ["As", 0.1174, 0.8831, 0.0335], ["As", 0.3867, 0.634, 0.0369], ["As", 0.6153, 0.3728, 0.0356], ["As", 0.8867, 0.1103, 0.032], ["As", 0.6307, 0.8913, 0.0327], ["As", 0.8813, 0.6156, 0.0336], ["Ga", 0.009, 0.2436, 0.0029], ["In", 0.213, 0.0305, 0.9932], ["Ga", 0.0041, 0.7464, 0.0026], ["In", 0.2366, 0.5499, 0.9984], ["Ga", 0.4901, 0.2401, 0.0092], ["In", 0.7964, 0.9536, 0.99], ["Ga", 0.5184, 0.7529, 0.0049], ["In", 0.726, 0.5123, 0.9977], ["Ba", 0.1878, 0.9163, 0.7732], ["Ba", 0.5829, 0.4127, 0.7163], ["O", 0.373, 0.8424, 0.6169], ["Ba", 0.73, 0.2703, 0.4629], ["O", 0.0626, 0.2197, 0.5755], ["O", 0.5409, 0.0392, 0.3825], ["Ba", 0.4017, 0.8468, 0.4773], ["Ba", 0.3041, 0.2284, 0.4657], ["O", 0.058, 0.8561, 0.5943], ["O", 0.3245, 0.5161, 0.957], ["O", 0.9245, 0.5807, 0.8954], ["O", 0.7308, 0.3778, 0.7631], ["O", 0.5417, 0.5859, 0.6755], ["Ba", 0.3697, 0.6024, 0.723], ["Ba", 0.3401, 0.2318, 0.7611], ["Ba", 0.7146, 0.2353, 0.9535], ["Ba", 0.726, 0.5109, 0.3979], ["Ba", 0.1936, 0.9391, 0.8732], ["O", 0.4888, 0.2312, 0.9674], ["O", 0.5465, 0.1528, 0.638], ["O", 0.1287, 0.7495, 0.8934], ["Ba", 0.52, 0.5967, 0.9414], ["Ba", 0.0078, 0.2395, 0.401], ["O", 0.8193, 0.2465, 0.9002], ["O", 0.257, 0.9995, 0.9479], ["O", 0.6173, 0.4252, 0.8449], ["O", 0.4985, 0.2975, 0.4511], ["O", 0.8775, 0.1622, 0.7204], ["O", 0.755, 0.3705, 0.6829], ["Ba", 0.4618, 0.9426, 0.7451], ["O", 0.3201, 0.3859, 0.5089], ["O", 0.9162, 0.2937, 0.9717], ["Ba", 0.2622, 0.7806, 0.9408], ["O", 0.1297, 0.1799, 0.9808], ["Ba", 0.0104, 0.1743, 0.9224], ["O", 0.3536, 0.3677, 0.7184], ["Ba", 0.7166, 0.1647, 0.7662], ["O", 0.774, 0.6639, 0.5297], ["O", 0.7376, 0.0152, 0.9485], ["O", 0.8747, 0.3858, 0.3655], ["Ba", 0.5051, 0.2515, 0.3944], ["O", 0.6022, 0.8697, 0.4499], ["Ba", 0.2797, 0.5377, 0.4071], ["O", 0.0529, 0.5185, 0.3898], ["Ba", 0.2814, 0.3063, 0.9465], ["O", 0.8319, 0.7048, 0.6736], ["O", 0.2438, 0.227, 0.3981], ["Ba", 0.997, 0.2328, 0.513], ["Ba", 0.9573, 0.4953, 0.4595], ["O", 0.015, 0.4504, 0.515], ["Ba", 0.841, 0.1266, 0.5813], ["O", 0.2661, 0.0166, 0.4579], ["O", 0.7848, 0.1992, 0.5214], ["O", 0.728, 0.928, 0.5805], ["Ba", 0.2883, 0.8304, 0.5608], ["O", 0.7745, 0.3021, 0.608], ["Ba", 0.5267, 0.2392, 0.8442], ["Ba", 0.906, 0.3667, 0.7235], ["Ba", 0.4066, 0.1475, 0.6827], ["Ba", 0.7573, 0.5275, 0.641], ["O", 0.52, 0.5466, 0.3848], ["O", 0.7211, 0.4719, 0.95], ["Ba", 0.9507, 0.79, 0.5444], ["O", 0.0335, 0.4503, 0.6785], ["O", 0.5706, 0.6108, 0.7493], ["Ba", 0.0583, 0.0727, 0.6963], ["Ba", 0.0072, 0.7384, 0.3933], ["O", 0.3122, 0.9709, 0.8169], ["Ba", 0.9029, 0.8719, 0.6365], ["Ba", 0.763, 0.7317, 0.4715], ["Ba", 0.4948, 0.4806, 0.4834], ["O", 0.9349, 0.0907, 0.6391], ["O", 0.8689, 0.9149, 0.5005], ["Ba", 0.1172, 0.6532, 0.6127], ["O", 0.7411, 0.486, 0.4567], ["Ba", 0.6765, 0.5319, 0.7959], ["Ba", 0.4918, 0.9356, 0.8476], ["Ba", 0.6218, 0.7313, 0.5638], ["Ba", 0.7487, 0.1727, 0.6664], ["Ba", 0.2562, 0.002, 0.3997], ["Ba", 0.4878, 0.9967, 0.9381], ["Ba", 0.7625, 0.4425, 0.8879], ["O", 0.5199, 0.1601, 0.7409], ["O", 0.0449, 0.0248, 0.3872], ["O", 0.7312, 0.2193, 0.398], ["O", 0.6104, 0.5395, 0.5952], ["Ba", 0.9769, 0.3362, 0.6277], ["O", 0.3903, 0.8695, 0.8949], ["Ba", 0.1125, 0.5478, 0.8777], ["O", 0.2284, 0.7389, 0.3919], ["O", 0.4829, 0.8459, 0.5302], ["Ba", 0.6883, 0.991, 0.5194], ["O", 0.9136, 0.8292, 0.9756], ["Ba", 0.0594, 0.9038, 0.4703], ["O", 0.2044, 0.1656, 0.6603], ["Ba", 0.5055, 0.7557, 0.4034], ["Ba", 0.5524, 0.9464, 0.6262], ["O", 0.149, 0.8007, 0.5127], ["O", 0.9822, 0.991, 0.8882], ["O", 0.0662, 0.8653, 0.6762], ["Ba", 0.4244, 0.6026, 0.6247], ["O", 0.9504, 0.5323, 0.5999], ["O", 0.3492, 0.4014, 0.6133], ["O", 0.3657, 0.399, 0.362], ["O", 0.105, 0.6551, 0.9795], ["Ba", 0.1388, 0.0645, 0.6109], ["Ba", 0.2829, 0.8441, 0.6738], ["Ba", 0.1946, 0.5893, 0.5072], ["O", 0.7209, 0.7279, 0.3924], ["Ba", 0.9709, 0.4881, 0.9508], ["O", 0.8621, 0.8975, 0.3639], ["O", 0.2997, 0.7935, 0.7403], ["O", 0.9678, 0.7185, 0.4489], ["O", 0.4574, 0.7877, 0.9668], ["O", 0.1136, 0.377, 0.9163], ["Ba", 0.7664, 0.0672, 0.8753], ["Ba", 0.6443, 0.7341, 0.7023], ["Ba", 0.2385, 0.3926, 0.6677], ["Ba", 0.9333, 0.8026, 0.9128], ["Ba", 0.7215, 0.9808, 0.4085], ["O", 0.6159, 0.6421, 0.9908], ["O", 0.5476, 0.0988, 0.8875], ["O", 0.3761, 0.6242, 0.457], ["O", 0.6563, 0.097, 0.8215], ["O", 0.2653, 0.0596, 0.7361], ["Ba", 0.0284, 0.6603, 0.6956], ["O", 0.9549, 0.2731, 0.455], ["O", 0.5052, 0.9197, 0.6886], ["Ba", 0.5526, 0.3221, 0.5988], ["Ba", 0.2269, 0.3877, 0.5646], ["Ba", 0.8355, 0.473, 0.5537], ["O", 0.2411, 0.6156, 0.5656], ["O", 0.3881, 0.8808, 0.3608], ["O", 0.2427, 0.6329, 0.6693]]}, "structure_after_r2scan": {"lattice_angstrom": [[11.782, 0.0, 0.0], [0.0, 11.782, 0.0], [0.0, 0.0, 42.319]], "sites_fractional": [["Ga", 0.9832, 0.9888, 0.3489], ["In", 0.2644, 0.2722, 0.3505], ["Ga", 0.9937, 0.4809, 0.3511], ["In", 0.2705, 0.7689, 0.3449], ["Ga", 0.4928, 0.9849, 0.3452], ["In", 0.7696, 0.2614, 0.3508], ["Ga", 0.4791, 0.497, 0.3454], ["In", 0.7624, 0.7697, 0.3477], ["As", 0.1123, 0.3683, 0.3143], ["As", 0.3857, 0.1306, 0.3145], ["As", 0.1115, 0.8751, 0.3135], ["As", 0.3821, 0.6276, 0.31], ["As", 0.6156, 0.372, 0.3158], ["As", 0.8866, 0.1281, 0.3139], ["As", 0.6159, 0.8697, 0.3113], ["As", 0.8913, 0.6258, 0.316], ["Ga", 0.9994, 0.2486, 0.2782], ["In", 0.2502, 0.0025, 0.2796], ["Ga", 0.0004, 0.7491, 0.2787], ["In", 0.245, 0.4958, 0.2786], ["Ga", 0.5013, 0.2507, 0.2789], ["In", 0.7513, 0.0017, 0.2789], ["Ga", 0.5003, 0.7493, 0.2768], ["In", 0.7515, 0.5011, 0.2806], ["As", 0.1151, 0.125, 0.2436], ["As", 0.385, 0.375, 0.2436], ["As", 0.1151, 0.625, 0.2436], ["As", 0.385, 0.875, 0.2436], ["As", 0.6151, 0.125, 0.2436], ["As", 0.885, 0.375, 0.2436], ["As", 0.6151, 0.625, 0.2436], ["As", 0.885, 0.875, 0.2436], ["Ga", 0.0, 0.0, 0.2088], ["In", 0.25, 0.25, 0.2088], ["Ga", 0.0, 0.5, 0.2088], ["In", 0.25, 0.75, 0.2088], ["Ga", 0.5, 0.0, 0.2088], ["In", 0.75, 0.25, 0.2088], ["Ga", 0.5, 0.5, 0.2088], ["In", 0.75, 0.75, 0.2088], ["As", 0.1151, 0.375, 0.174], ["As", 0.385, 0.125, 0.174], ["As", 0.1151, 0.875, 0.174], ["As", 0.385, 0.625, 0.174], ["As", 0.6151, 0.375, 0.174], ["As", 0.885, 0.125, 0.174], ["As", 0.6151, 0.875, 0.174], ["As", 0.885, 0.625, 0.174], ["Ga", 0.0, 0.25, 0.1392], ["In", 0.25, 0.0, 0.1392], ["Ga", 0.0, 0.75, 0.1392], ["In", 0.25, 0.5, 0.1392], ["Ga", 0.5, 0.25, 0.1392], ["In", 0.75, 0.0, 0.1392], ["Ga", 0.5, 0.75, 0.1392], ["In", 0.75, 0.5, 0.1392], ["As", 0.1151, 0.125, 0.1044], ["As", 0.385, 0.375, 0.1044], ["As", 0.1151, 0.625, 0.1044], ["As", 0.385, 0.875, 0.1044], ["As", 0.6151, 0.125, 0.1044], ["As", 0.885, 0.375, 0.1044], ["As", 0.6151, 0.625, 0.1044], ["As", 0.885, 0.875, 0.1044], ["Ga", 0.0003, 0.9994, 0.0691], ["In", 0.2472, 0.2535, 0.0689], ["Ga", 0.9979, 0.5008, 0.0692], ["In", 0.2482, 0.7554, 0.0695], ["Ga", 0.5031, 0.9987, 0.0699], ["In", 0.7559, 0.2427, 0.068], ["Ga", 0.4971, 0.4997, 0.0709], ["In", 0.7492, 0.7506, 0.069], ["As", 0.1187, 0.3871, 0.033], ["As", 0.3686, 0.1072, 0.0348], ["As", 0.1197, 0.8847, 0.0327], ["As", 0.3878, 0.6287, 0.0373], ["As", 0.6135, 0.3763, 0.0348], ["As", 0.8856, 0.1098, 0.0316], ["As", 0.6294, 0.8903, 0.0341], ["As", 0.8737, 0.6137, 0.0339], ["Ga", 0.0114, 0.2417, 0.0023], ["In", 0.217, 0.0319, 0.9907], ["Ga", 0.9973, 0.7465, 0.0047], ["In", 0.232, 0.5466, 0.9998], ["Ga", 0.4854, 0.2437, 0.0089], ["In", 0.7897, 0.9513, 0.9904], ["Ga", 0.5148, 0.7525, 0.0061], ["In", 0.7112, 0.524, 0.9957], ["Ba", 0.1958, 0.9239, 0.7757], ["Ba", 0.5958, 0.423, 0.718], ["O", 0.3957, 0.8376, 0.6188], ["Ba", 0.737, 0.2776, 0.4636], ["O", 0.0706, 0.2379, 0.5755], ["O", 0.5508, 0.0333, 0.3824], ["Ba", 0.4157, 0.8653, 0.4798], ["Ba", 0.312, 0.2378, 0.4659], ["O", 0.0787, 0.8656, 0.5975], ["O", 0.3076, 0.5292, 0.956], ["O", 0.9166, 0.5825, 0.8938], ["O", 0.7522, 0.3882, 0.764], ["O", 0.5529, 0.6038, 0.6785], ["Ba", 0.3829, 0.617, 0.7236], ["Ba", 0.3517, 0.2589, 0.7617], ["Ba", 0.7141, 0.2396, 0.9563], ["Ba", 0.7234, 0.5156, 0.3982], ["Ba", 0.184, 0.9451, 0.8799], ["O", 0.4831, 0.2363, 0.9673], ["O", 0.5636, 0.1581, 0.6376], ["O", 0.1215, 0.751, 0.8981], ["Ba", 0.5007, 0.6355, 0.9347], ["Ba", 0.0149, 0.2469, 0.4009], ["O", 0.8062, 0.2411, 0.9017], ["O", 0.2516, 0.9947, 0.9446], ["O", 0.6082, 0.4097, 0.8442], ["O", 0.5053, 0.3074, 0.4501], ["O", 0.8858, 0.1716, 0.7212], ["O", 0.7622, 0.3805, 0.6832], ["Ba", 0.4712, 0.9652, 0.7465], ["O", 0.3228, 0.4036, 0.506], ["O", 0.9201, 0.2925, 0.9711], ["Ba", 0.2434, 0.7707, 0.9471], ["O", 0.1324, 0.1806, 0.9797], ["Ba", 0.0033, 0.1798, 0.9212], ["O", 0.3614, 0.387, 0.7184], ["Ba", 0.7315, 0.175, 0.7675], ["O", 0.7766, 0.676, 0.5295], ["O", 0.7258, 0.0129, 0.9494], ["O", 0.8767, 0.3916, 0.3654], ["Ba", 0.5092, 0.2453, 0.3947], ["O", 0.6264, 0.9041, 0.4567], ["Ba", 0.2912, 0.5451, 0.4076], ["O", 0.0612, 0.5209, 0.3881], ["Ba", 0.2785, 0.3177, 0.9461], ["O", 0.8384, 0.7201, 0.6766], ["O", 0.2502, 0.2267, 0.3976], ["Ba", 0.0039, 0.2482, 0.5144], ["Ba", 0.9599, 0.5028, 0.4599], ["O", 0.0152, 0.4629, 0.5155], ["Ba", 0.8437, 0.1313, 0.5805], ["O", 0.275, 0.0234, 0.4584], ["O", 0.7909, 0.21, 0.5212], ["O", 0.7562, 0.9215, 0.5858], ["Ba", 0.2962, 0.8358, 0.5639], ["O", 0.7841, 0.3123, 0.6068], ["Ba", 0.5267, 0.2138, 0.8419], ["Ba", 0.9155, 0.3781, 0.722], ["Ba", 0.425, 0.1612, 0.6828], ["Ba", 0.7671, 0.5461, 0.6427], ["O", 0.5223, 0.5649, 0.3819], ["O", 0.7337, 0.4697, 0.95], ["Ba", 0.9496, 0.8039, 0.549], ["O", 0.0377, 0.4648, 0.6765], ["O", 0.5833, 0.6134, 0.7526], ["Ba", 0.0724, 0.0828, 0.6985], ["Ba", 0.0126, 0.7398, 0.3939], ["O", 0.2945, 0.9491, 0.827], ["Ba", 0.9152, 0.8833, 0.6382], ["Ba", 0.7751, 0.7413, 0.4724], ["Ba", 0.5065, 0.4945, 0.4818], ["O", 0.9487, 0.1052, 0.6388], ["O", 0.8794, 0.9195, 0.5018], ["Ba", 0.1233, 0.6588, 0.6145], ["O", 0.7423, 0.4936, 0.4567], ["Ba", 0.6798, 0.5305, 0.7986], ["Ba", 0.4813, 0.9009, 0.8507], ["Ba", 0.6308, 0.7452, 0.5659], ["Ba", 0.7632, 0.182, 0.6662], ["Ba", 0.2558, 0.0023, 0.4004], ["Ba", 0.4895, 0.9859, 0.9396], ["Ba", 0.7533, 0.4381, 0.8874], ["O", 0.5321, 0.1857, 0.7432], ["O", 0.0472, 0.0329, 0.3857], ["O", 0.7353, 0.2218, 0.3974], ["O", 0.6194, 0.5515, 0.5965], ["Ba", 0.9816, 0.3518, 0.6247], ["O", 0.4405, 0.803, 0.9015], ["Ba", 0.1089, 0.553, 0.8789], ["O", 0.2319, 0.7408, 0.3913], ["O", 0.4942, 0.8709, 0.5329], ["Ba", 0.6922, 0.9977, 0.5142], ["O", 0.9094, 0.8289, 0.9767], ["Ba", 0.0704, 0.9082, 0.473], ["O", 0.2233, 0.1654, 0.6626], ["Ba", 0.5116, 0.768, 0.4059], ["Ba", 0.5695, 0.9496, 0.6286], ["O", 0.156, 0.8099, 0.5164], ["O", 0.9743, 0.9889, 0.8883], ["O", 0.0771, 0.8768, 0.6804], ["Ba", 0.4342, 0.6109, 0.6269], ["O", 0.9445, 0.5587, 0.6004], ["O", 0.3586, 0.4053, 0.6153], ["O", 0.3733, 0.4011, 0.3628], ["O", 0.0968, 0.6515, 0.9826], ["Ba", 0.1449, 0.0804, 0.6122], ["Ba", 0.2942, 0.8556, 0.6746], ["Ba", 0.1906, 0.5986, 0.5097], ["O", 0.7287, 0.7341, 0.3944], ["Ba", 0.9628, 0.4905, 0.9509], ["O", 0.8684, 0.8981, 0.3633], ["O", 0.315, 0.8097, 0.7424], ["O", 0.9836, 0.723, 0.4499], ["O", 0.4345, 0.8019, 0.9727], ["O", 0.109, 0.3762, 0.9139], ["Ba", 0.7579, 0.0567, 0.877], ["Ba", 0.656, 0.7481, 0.7064], ["Ba", 0.2424, 0.4009, 0.6682], ["Ba", 0.9224, 0.7998, 0.9138], ["Ba", 0.7359, 0.99, 0.4092], ["O", 0.6175, 0.6623, 0.9847], ["O", 0.5281, 0.069, 0.8849], ["O", 0.4113, 0.6505, 0.4518], ["O", 0.6649, 0.0823, 0.8213], ["O", 0.2776, 0.0776, 0.7431], ["Ba", 0.0392, 0.6722, 0.6968], ["O", 0.9616, 0.2822, 0.4549], ["O", 0.5157, 0.9391, 0.6904], ["Ba", 0.5663, 0.3334, 0.6005], ["Ba", 0.2457, 0.3947, 0.5652], ["Ba", 0.8342, 0.4857, 0.5544], ["O", 0.2471, 0.6175, 0.5672], ["O", 0.3888, 0.8841, 0.3606], ["O", 0.2496, 0.6438, 0.6714]]}, "definitions": "The barrier for holes is the channel's valence edge less the insulator's, and that for electrons is the insulator's conduction edge less the channel's. By our own rule, the glass's valence edge passes over one filled level for every 20 anions, which in oxides usually puts it 0.2 to 0.7 eV under the highest, and with nitrogen can put it further. Its conduction edge passes over up to as many empty levels that are spread over fewer than ten atoms.", "run_times": ["r²SCAN and HSE06 on the channel's crystal in our DFT code (8 atoms): 279 s on 16 vCPUs (AMD EPYC).", "melt, quench and vibrations of the glass with PET-MAD, 6 runs (88 atoms): 935 to 1,506 s each on 4 vCPUs (AMD EPYC).", "r²SCAN relaxation of the glass in our DFT code, 6 runs (88 atoms): 201 to 2,735 s each on 16 vCPUs (AMD EPYC, Intel Xeon).", "levels of the glass in our DFT code, once with HSE06 and twice with dielectric-dependent PBE0, 6 runs (88 atoms): 299 to 526 s each on 16 vCPUs (AMD EPYC, Intel Xeon).", "melt and quench of the insulator on the channel with PET-MAD, 10 runs (222 atoms): 567 to 1,236 s each on 16 vCPUs (AMD EPYC, Intel Xeon).", "r²SCAN relaxation of the stack in our DFT code, 10 runs (222 atoms): 486 to 791 s each on 16 vCPUs (AMD EPYC, Intel Xeon)."]}